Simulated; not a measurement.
{"formula": "Cs2LiAgCl4", "space_group": "P4mm", "property": "band gap", "method": {"name": "HSE06, without phonons or spin–orbit coupling, but for the values that name the coupling", "program": "dft"}, "values": {"band_gap_eV": 4.16, "gap_type": "indirect", "valence_top_at": "M", "conduction_bottom_at": "Γ", "least_direct_gap_eV": 4.94, "least_direct_gap_at": "Γ", "band_gap_with_spin_orbit_eV": 4.14}, "structure": {"cell": {"a": 4.935, "c": 9.604}, "sites": [["Cs", "1a", 0, 0, 0], ["Cs", "1b", 0.5, 0.5, 0.4054], ["Li", "1a", 0, 0, 0.6051], ["Ag", "1b", 0.5, 0.5, 0.7947], ["Cl", "1a", 0, 0, 0.3632], ["Cl", "1b", 0.5, 0.5, 0.0549], ["Cl", "2c", 0.5, 0, 0.6838]], "relaxed_in": "r²SCAN+rVV10", "starting_structure": "a calculated one from the Open Quantum Materials Database"}, "ground_state": {"method": "r²SCAN+rVV10", "program": "dft", "energy_above_hull_meV_per_atom": 9, "band_gap_eV": 3.25, "magnetic_order": "none"}, "notes_on_the_results": {"notes": ["The gap with spin–orbit coupling is HSE06's, less the 0.02 eV that the coupling takes from the gap in r²SCAN on this structure."], "on_the_method": {"known_error": "In our tests on ten ionic halides to which it gave 4 to 6 eV, HSE06 was 1.1 to 2.6 eV narrower than the measured band gap."}}, "run_times": {"this_property": ["HSE06 single point (8 atoms, 32 k-points): 14 s on 16 vCPUs (Intel Xeon).", "r²SCAN single point, 2 runs (8 atoms): 8 s (75 k-points) and 16 s (192 k-points) on 4 vCPUs (AMD EPYC).", "r²SCAN single point with band energies, 2 runs (8 atoms, 75 k-points): 5 s (bands at 7 k-points) and 10 s (bands at 45 k-points) on 4 vCPUs (AMD EPYC).", "r²SCAN+SOC single point with band energies (8 atoms, 75 k-points, with a search for the band edges over many further k-points): 30 s on 16 vCPUs (Intel Xeon).", "Together these used 14 vCPU-minutes.", "Of these, the runs added for a study of the band edges with spin–orbit coupling (methods run: r²SCAN, r²SCAN+SOC) used 11 vCPU-minutes.", "A calculation may also rest on runs that weren't added for it."]}}